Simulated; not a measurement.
{"material": "amorphous Si₉₅Zr₅ oxynitride with 95% N", "nominal_atomic_percent": {"N": 54.68, "O": 2.88, "Si": 40.32, "Zr": 2.12}, "how_its_cells_were_made": "The learned potential PET-MAD-S 1.6 cooled 6 melts of about 99 atoms (starting temperature 3600 to 4300 K) at 80 to 94 K/ps, with its pressure corrected to DFT's, to 45% of their starting temperature, and then to 300 K in a few ps. VASP, in r²SCAN+rVV10 without spin, then relaxed each glass's atoms and volume at 0 K. Springs kept the hot anions from pairing. So fast a quench leaves more disorder than a real glass has, and the composition may really crystallise or unmix.", "cell": "Number 6 of 6. One cell's values scatter about the glass's.", "atoms_in_the_cell": {"N": 56, "O": 2, "Si": 40, "Zr": 3}, "structure": {"method": "A learned potential's quench, last relaxed in r²SCAN+rVV10 by our DFT code.", "cubic_cell_side_angstrom": 10.341, "positions_angstrom": {"N": [[3.84, 8.87, 3.42], [10.28, 3.1, 4.54], [6.69, 0.08, 3.84], [9.02, 6.77, 1.81], [5.39, 10.23, 1.31], [7.13, 6.16, 10.07], [2.67, 7.11, 5.44], [8.45, 1.54, 2.98], [3.22, 8.27, 7.92], [6.16, 2.42, 1.8], [4.81, 3.93, 4.45], [7.91, 2.36, 5.73], [5.73, 2.92, 6.95], [0.51, 4.97, 2.53], [9.3, 2.11, 10.06], [1.54, 1.33, 9.27], [0.71, 2.38, 1.8], [6.89, 7.99, 2.16], [0.58, 8.7, 9.02], [5.42, 8.17, 6.28], [8.0, 7.38, 4.62], [1.47, 6.69, 0.34], [2.97, 0.58, 2.34], [7.13, 5.18, 6.06], [5.32, 1.48, 9.44], [4.44, 6.56, 9.83], [9.35, 0.86, 7.97], [5.72, 5.01, 1.76], [1.75, 5.78, 7.77], [5.23, 6.34, 4.25], [8.11, 7.68, 7.38], [2.52, 3.07, 3.3], [6.88, 0.03, 6.88], [3.22, 8.93, 0.26], [0.58, 8.21, 6.48], [5.55, 3.9, 9.77], [3.17, 5.98, 2.72], [9.27, 0.02, 5.37], [4.38, 5.61, 6.84], [1.34, 7.58, 2.98], [8.11, 3.84, 8.3], [9.27, 9.2, 3.02], [3.33, 3.36, 8.31], [8.49, 8.56, 10.0], [1.33, 9.96, 4.14], [0.2, 2.93, 7.34], [3.34, 2.7, 0.63], [1.04, 4.04, 9.95], [10.08, 5.61, 5.92], [3.75, 1.27, 4.99], [1.48, 0.14, 6.81], [8.67, 4.27, 0.8], [0.73, 9.53, 1.17], [9.66, 6.09, 9.06], [2.26, 3.94, 5.82], [8.1, 4.22, 3.25]], "O": [[7.52, 0.39, 0.56], [5.75, 9.05, 9.03]], "Si": [[8.39, 0.76, 6.58], [7.74, 7.45, 0.73], [2.99, 4.67, 7.24], [5.55, 5.51, 0.04], [10.19, 3.18, 0.57], [2.3, 2.82, 9.57], [8.41, 7.74, 3.05], [8.38, 6.45, 5.98], [0.84, 1.35, 7.77], [7.04, 3.88, 1.92], [8.65, 2.8, 4.12], [4.14, 8.08, 9.4], [8.33, 5.09, 9.53], [6.77, 0.82, 2.13], [2.43, 2.08, 1.9], [4.66, 5.21, 3.11], [6.63, 8.72, 7.33], [0.89, 3.42, 3.16], [1.52, 8.43, 0.17], [3.97, 7.31, 6.62], [1.64, 8.96, 7.67], [0.97, 5.65, 9.34], [9.23, 2.57, 8.47], [0.5, 9.72, 5.6], [9.19, 5.18, 2.24], [5.05, 2.6, 0.47], [3.34, 3.02, 4.75], [8.49, 0.09, 3.86], [0.48, 3.92, 5.97], [2.97, 0.08, 3.97], [3.87, 9.65, 1.68], [6.03, 0.08, 10.08], [0.61, 9.11, 2.78], [5.44, 5.22, 5.52], [5.02, 2.92, 8.46], [9.27, 7.75, 8.73], [1.61, 6.19, 1.98], [2.88, 7.37, 3.76], [7.26, 3.66, 6.81], [1.13, 6.62, 6.29]], "Zr": [[5.99, 8.19, 4.04], [9.67, 0.05, 10.22], [5.77, 1.25, 5.55]]}}, "density": {"method": "The volume that VASP's r²SCAN+rVV10 gave after the learned potential's quench.", "known_error": "It was 4% from the measured density (root mean square) in 45 oxide glasses and dense films.", "g_per_cm3": 3.32}, "thermal_conductivity": {"method": "Calculated by the harmonic theory of Allen and Feldman, in r²SCAN+rVV10 without spin, by our plane-wave PAW DFT code. That relaxed the cell's atoms again at its volume, to 0.003 eV/Å, and found its force constants by perturbation theory, at 500 eV and Γ. They were interpolated to 4×4×4 wavevectors, with the long-ranged forces of the Born charges. A mode's diffusivity sums its couplings to the others by the heat flux, and we gave that sum's delta function a Gaussian's standard deviation of 1.8 meV, which is four spacings of the lower half of the modes. The modes have Bose–Einstein statistics, and the structure is frozen at every temperature. Anharmonicity, the long free paths of sound waves, any electrons' heat and a film's interfaces are left out.", "known_error": "It usually reads low, and it failed its check on films. For about 55 bulk oxide glasses at room temperature, it gave a median 0.8 of the measured value, and 0.65 to 1.1 for eight in ten. About a quarter of those were measured as diffusivities, which we multiplied by our own heat capacities. For 19 oxide and nitride films the median was 0.8 too, but that range was 0.5 to 1.6, and it predicted the changes between one laboratory's films no better than assuming none. In–Zn and In–Ga–Zn oxides read 0.45 to 0.75, and no oxide of Hf or Zr could be checked. Other temperatures are nearly unchecked, and the cold values can be much lower still, as Si₃N₄'s was at 100 K.", "cautions": ["Some of these results are doubtful; see the notes after them."], "at_300_k_w_per_m_k": 1.33, "along_x_y_and_z_at_300_k_w_per_m_k": [1.33, 1.25, 1.41], "by_temperature_w_per_m_k": {"100 K": 0.475, "150 K": 0.78, "200 K": 1.02, "250 K": 1.2, "300 K": 1.33, "400 K": 1.51, "500 K": 1.62, "600 K": 1.68}, "notes_on_the_results": {"cautions": ["In this cell, halving or doubling the Gaussian changes the value at 100 K by 19%."]}}, "dielectric_response": {"method": "Perturbation theory in r²SCAN+rVV10 by our DFT code, on a shifted 2×2×2 mesh, with the ions' part from the harmonic modes at Γ. One soft mode can dominate that part in a cell.", "known_error": "These weren't themselves checked against measurements. In 356 oxide cells both constants were a median 2% above those of a method in VASP, whose static constant erred by about 25% against measured oxides. That one was 1.6 to 1.8 times too high for five of nine films with much La or Zr, and only 0.4 to 0.6 of the four highest measured constants, those of Nb₂O₅, SrTa₂O₆, LaLuO₃ and a bismuth borate.", "electronic_dielectric_constant": 4.5, "static_dielectric_constant": 10.2, "mean_born_charges_e": {"N": -2.56, "O": -2.29, "Si": 3.34, "Zr": 4.77}}, "run_times": ["r²SCAN+rVV10 relaxation, perturbation theory with a field and Allen–Feldman sums in our DFT code (101 atoms): 301 s on 16 vCPUs (AMD EPYC)."]}